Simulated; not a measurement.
{"formula": "Ni2MnTi3(PO4)6", "space_group": "R3", "property": "refractive index and optical absorption", "method": {"name": "r²SCAN+U by independent particles, moved to HSE06's gap, without excitons, local fields, phonons or spin–orbit coupling", "program": "dft", "known_error": "We have no test on magnets, and in our tests on 54 other crystals with direct gaps over 1.2 eV, it missed the refractive index measured below the gap by 3% on average."}, "notes": ["In a magnet one shift for all transitions is crude, and those within an ion's own shell, which colour many such crystals, are missing.", "The onsets share the error of HSE06's gap. In our tests on 44 magnetic insulators of 3d metals, HSE06 missed the measured gap, mostly an edge of absorption, by 0.7 eV on average, and was usually too wide.", "The remaining notes are on the crystal's structure and ground state.", "In our tests on oxides, the gap in r²SCAN with a U missed measured ones by 0.5 eV on average, and was about as often too wide as too narrow.", "r²SCAN+U can choose the wrong magnetic order, or give one to a crystal that really has none."], "values": {"refractive_index_at_long_wavelengths": 1.85, "electronic_permittivity": 3.43, "refractive_index_at_589_nm": 1.93, "refractive_index_at_589_nm_by_polarisation": {"across c": 1.93, "along c": 1.94}, "birefringence_at_long_wavelengths": 0.015, "birefringence_at_589_nm": 0.01, "abbe_number": null, "onset_of_direct_absorption_at_1_per_μm_eV": 2.3, "onset_above_band_gap_eV": 0.15, "onset_of_direct_absorption_at_10_per_μm_eV": 2.84, "direct_absorption_at_589_nm_per_μm": 0, "efficiency_of_an_ideal_solar_cell_0.5_μm_thick_by_direct_absorption_percent": 10.3}, "structure": {"cell": {"a": 8.594, "c": 20.383}, "sites": [["Ni", "3a", 0, 0, 0.0004], ["Ni", "3a", 0, 0, 0.4994], ["Mn", "3a", 0, 0, 0.1422], ["Ti", "3a", 0, 0, 0.3519], ["Ti", "3a", 0, 0, 0.6438], ["Ti", "3a", 0, 0, 0.8553], ["P", "9b", 0.0334, 0.365, 0.9129], ["P", "9b", 0.0413, 0.672, 0.4145], ["O", "9b", 0.0047, 0.1909, 0.306], ["O", "9b", 0.0011, 0.8092, 0.8098], ["O", "9b", 0.0171, 0.1787, 0.9246], ["O", "9b", 0.0173, 0.8381, 0.4234], ["O", "9b", 0.1193, 0.4499, 0.8498], ["O", "9b", 0.1622, 0.6932, 0.7336], ["O", "9b", 0.1679, 0.7038, 0.3566], ["O", "9b", 0.1618, 0.4946, 0.244]], "relaxed_in": "r²SCAN+U (U = 2.4 eV on Ni, 1.7 eV on Mn and 1.4 eV on Ti)", "starting_structure": "a calculated one from the Materials Project"}, "ground_state": {"method": "r²SCAN+U", "program": "dft", "energy_above_hull_meV_per_atom": 36, "magnetic_order": "antiferromagnetic"}, "notes_on_the_results": {"notes": ["Every transition is moved up by 0.97 eV, which makes the least direct gap 2.16 eV, as in HSE06. That is also its band gap, to within 0.02 eV.", "The transition across r²SCAN+U's least direct gap is forbidden or nearly so: its Kane energy 2|p|²/m is under 0.01 eV. No transition at that point up to 3.0 eV higher has a mean Kane energy of 1 eV.", "The polarisations' onsets lie close together: their spread, from where one reaches 1 per μm to where all do, is 0.03 eV.", "Up to 9 eV, the mean ε₂, smoothed by 0.1 eV, has peaks of 0.59 at 2.9 eV, 0.25 at 3.6 eV, 3.1 at 4.9 eV and 1.9 at 8.0 eV.", "The mean index rises by 0.0350 from 656 to 486 nm, for an Abbe number of 26.7, which doesn't count, since the crystal absorbs at or near those wavelengths.", "Sunlight (AM1.5G) offers 11.6 mA/cm² above the band gap of 2.14 eV, of which a film 500 nm thick on a mirror, with no reflection at its front, absorbs 6.1. With only the radiative loss of a perfect absorber with that gap, a film's efficiency would be 10.3%."]}, "run_times": {"this_property": ["HSE06 single point with band energies (72 atoms, 4 k-points, bands at 2 k-points, spin-polarised): 80 s on 32 vCPUs (AMD EPYC).", "r²SCAN+U single point with independent-particle optics (72 atoms, 49 k-points, 516 bands, k·p interpolation between the k-points, spin-polarised): 4.3 min on 16 vCPUs (AMD EPYC).", "r²SCAN+U single point with independent-particle optics (72 atoms, 49 k-points, 1 k-point for the optics, 149 empty bands, spin-polarised): 3.4 min on 16 vCPUs (AMD EPYC).", "Together these used 2.8 vCPU-hours."]}}